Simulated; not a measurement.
{"film": "amorphous In–Ga–Zn oxide (In:Ga:Zn = 2:1:3)", "defect": "one added F", "series": "Added F atoms in amorphous In–Ga–Zn oxide (In:Ga:Zn = 2:1:3), from site to site", "method": "Plane-wave PAW DFT in our DFT code, at the one k-point (¼, ¼, ¼) and at the film's own fixed lattice. r²SCAN found the structures, with the middle of a smooth cutoff at 330 eV in the searches and then at 540 eV. HSE06, DD-PBE0 and HISS are single points at those structures, at 510 eV. DD-PBE0 has 1/ε∞ = 0.26 of exact exchange, by the film's calculated ε∞, and HISS is a double range-separated hybrid. An even number of electrons was relaxed without spin, and then tested for a lower magnetic state in r²SCAN, but not in the hybrids. \"HSE06, relaxed\" is no single point, but has each structure converged again in HSE06. At each charge DFT relaxed starting structures about the site. Where a first round of those gave a form of the wanted sort, with an even number of electrons, a learned potential proposed more. The lowest form of that sort was taken, which needn't be the lowest in the cell. Where hops were searched, it then settled, step by step, into any lower minimum that it reaches with its charge kept, either over less than 0.2 eV or, if that minimum is no hop away, by a way no higher than its lowest hop. The film wasn't annealed about it. Only the ion F⁻ was searched, between the film's atoms or in the place of an O that it pushes out. The first starts lay within about 3.5 Å of the chosen O, and were followed wherever they relaxed to. A formation energy has the Fermi level at the same method's conduction edge, counts F from ½F₂ at rest, and has Kumagai and Oba's correction for a charge's images. The edges are from a 2×2×2 mesh through Γ. Electrons that spread over more than a quarter of the atoms are the band's, and give no value. Atoms' charges and spins, lengths and harmonic wavenumbers are r²SCAN's, the last with all but the defect's own atoms held. A free energy adds the ideal gases, those atoms' modes and an O₂'s spin states, less the chosen O's three modes for each O of the film that those atoms include or replace, and no other change in the film's vibrations or edges. To see whether the glass itself had relaxed, each of r²SCAN's forms was undone and relaxed, which can miss a gain. A form one hop away wasn't, and may include one. It's the end of a hop that was recorded, and others may end lower. In, Ga and Zn count as bonded to O, F or N within 2.65, 2.35 and 2.5 Å, and to Cl within 0.35 more. Two anions are bonded within 2.1 Å, or 2.3 with Cl. A metal's count of O leaves out an added O₂. Its bond to O is broken or made if it passes that length by 0.15 Å on both sides. Coordinates are in Å from the middle of the defect's anions, or from the O that has most of a lone hole, as are a form's distances to the chosen site and to other forms. The film's change leaves out any atom that is added or taken out, with its bonds.", "film's_making": "The film is modelled by 7 cubic, periodic and stoichiometric cells of 162 atoms, with no surface and no hydrogen of their own. A learned potential cooled each from a melt, at 10 K/ps from 1,900 to 700 K, at no pressure. 3 more of this film's cells were dropped for beginning to crystallise. r²SCAN relaxed the cells to zero pressure, though a cube keeps a shear stress of about 1 GPa, and aged them: it put a vacancy (neutral, and +2) or a proton at each O, or a hydride beside each metal atom, relaxed, undid that and relaxed again, and kept any form that was over 0.04 eV lower with no O–O or metal–metal bond. A wider search can still find lower ones. A sputtered or ALD film isn't made so, and its structure may differ.", "known_errors": "At 30 sites of ten such defects in three compositions, r²SCAN's search was repeated with up to twice the starts and other random shakes. Of their 55 forms, 51 kept their energy within 0.05 eV. The other four differed by 0.3 to 0.5 eV (20 to 35% of r²SCAN's mean gap), two each way, so a search can miss a lower form. In cells four times as large, relaxed again in r²SCAN at the lower cutoff and with no new search, 55 formation energies moved by 0.13 eV, and 39 levels by 0.12 (root mean squares; both about 9% of that gap). Those of charged added O, of two holes and of two trapped electrons moved by up to 0.5. At the same structures, 16 r²SCAN levels differed in VASP by 0.04 eV, and 47 formation energies by 0.08 (root mean squares; 3 and 6% of that gap).", "lab_check": "No energy or level of this defect in an amorphous film was compared with a measurement, so those and their trends with composition are unchecked. In crystals, the enthalpies of making ZnF₂ and GaF₃ from their metals' oxides and F₂, with O₂ given off, were compared with measured ones, at 298 K and with r²SCAN's harmonic modes. HSE06's were 2.5% off (0.05 eV for each F; a root mean square), within our bar of 0.2 eV, r²SCAN's and DD-PBE0's 3%, and HISS's 6%. HSE06's gap of amorphous InGaZnO₄ is 21% under measured ones, and DD-PBE0's and HISS's are 8 to 9% over.", "cell": {"atoms": "In24 Ga12 Zn36 O90", "side_Å": 12.76, "film's_density_g/cm³": 6.06}, "site": "cell 7, site 161, an O that was chosen at random, apart from its cell's others", "cell's_gap_eV": {"r²SCAN": 1.11, "HSE06": 2.24, "DD-PBE0": 3.03, "HISS": 3.15, "HSE06, relaxed": 2.29}, "calculated_static_permittivity_in_the_correction": 14.4, "charges": [{"charge": "−1", "starting_structures": "45", "it_is": "a fluoride ion", "its_anions": [{"atom": "F", "its_metals_(and_how_many_O_each_has)": "Zn at 2.08 Å (3 O), Zn at 2.08 Å (4 O), Zn at 2.37 Å (4 O)", "Bader_charge_e": -0.81}], "from_the_chosen_site_Å": 5.28, "film's_change": {"furthest_move": "O by 0.66 Å", "move_over_0.5_Å": "1 O and 1 Zn", "bonds_broken": "1 Zn–O"}, "atoms_within_3.5_Å_xyz": "F 0.00 0.00 0.00; Zn -1.55 -1.26 0.56; Zn -1.21 1.50 -0.78; Zn 1.41 0.26 -1.90; O 2.07 -0.63 1.46; O -2.57 0.04 -0.52; Zn 1.83 -1.93 0.01; O 1.08 -1.64 -1.87; Ga 2.38 1.06 0.80; O 0.27 1.76 -2.09; O 1.40 2.56 0.49; O -2.01 2.02 1.15; O -1.12 -1.66 2.39; O 3.06 0.66 -0.88; O -1.62 -2.80 -0.58; In 0.84 -1.00 3.14; In -0.89 -2.24 -2.45", "its_own_atoms'_wavenumbers_cm⁻¹": [322, 276, 187], "formation_energy_eV": {"r²SCAN": -2.75, "HSE06": -2.73, "DD-PBE0": -3.1, "HISS": -3.35, "HSE06, relaxed": -2.76}, "of_which_the_images'_correction_in_r²SCAN_eV": 0.1, "to_add_for_a_free_energy_eV": {"against": "1 bar of F₂", "100 °C": 0.32}}], "note_on_the_runs": "A run of rough relaxations has up to four, with the time of all and the steps of the longest.", "run_times": ["rough r²SCAN relaxations of a search, in our DFT code, 13 runs (162 to 163 atoms): 100 to 1,270 s each on 4 vCPUs (AMD EPYC, Intel Xeon).", "relaxations with a learned potential, and not DFT (163 atoms): 7 s on one shared H100.", "r²SCAN relaxation and single point, in our DFT code (163 atoms): 227 s on 8 vCPUs (AMD EPYC).", "single points in HSE06, DD-PBE0, HISS, with the search for lower states, in our DFT code, 2 runs (162 to 163 atoms): 45 s each on one H100.", "HSE06 relaxation and single point, in our DFT code (163 atoms): 27 s on one H100.", "r²SCAN force constants by finite differences, in our DFT code, 2 runs (162 to 163 atoms): 148 to 238 s each on 8 vCPUs (AMD EPYC, Intel Xeon).", "the molecule F₂ in each method, with its modes, in our DFT code (2 atoms): 148 s on 8 vCPUs (AMD EPYC).", "rough r²SCAN relaxations of a search, in our DFT code (162 atoms): 7 s on one H200.", "r²SCAN relaxation and single point, in our DFT code (162 atoms): 12 s on one H200.", "HSE06 relaxation and single point, in our DFT code (162 atoms): 19 s on one H200.", "single points in r²SCAN, HSE06, DD-PBE0, HISS, with the search for lower states, in our DFT code (162 atoms): 110 s on one H200.", "single points in HSE06, with the search for lower states, in our DFT code (162 atoms): 32 s on one H200."]}